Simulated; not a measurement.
{"formula": "Sr2Co2Ge2C", "space_group": "C2/m", "property": "Bader charges", "method": {"name": "r²SCAN, with Bader's analysis of the density", "program": "our DFT code", "known_error": "In our tests on over 100 crystals, our DFT code's and VASP's mean charges of an element differed by 0.01 e in the median, and by about 0.3 e at most, in perchlorates, where our DFT code's match a calculation with all the electrons."}, "notes": ["A Bader charge is not an oxidation state: in a salt it's usually smaller, and in an alloy it also counts how the atoms share the space.", "Our own script averages the atoms' charges, and gives any maximum of the density on a bond between two like atoms of a non-metal or metalloid to those atoms.", "Electrons between the atoms, as in an electride, count as an atom's unless the density has a maximum there.", "The remaining notes are on the crystal's structure and ground state.", "r²SCAN puts the magnetic metals Cr, Fe and Co too low in energy beside many of their compounds, so one that has been made can seem unstable, most of all where that element is among its competing phases.", "r²SCAN can give a metal moments that are too large, or that the real one lacks, and can choose the wrong order."], "caution": "The crystal's structure or ground state is in some doubt; see the notes after the results.", "values": {"mean_charges_e": {"Sr": 1.38, "Co": -0.11, "Ge": -0.72, "C": -1.09}, "mean_basin_volumes_Å3": {"Sr": 18.6, "Co": 15.0, "Ge": 25.6, "C": 14.7}}, "structure": {"cell": {"a": 11.182, "b": 4.102, "c": 7.274, "beta": 127.02}, "sites": [["Sr", "4i", 0.4437, 0, 0.6944], ["Co", "4i", 0.1798, 0, 0.0733], ["Ge", "4i", 0.1937, 0, 0.7626], ["C", "2a", 0, 0, 0]], "relaxed_in": "r²SCAN", "starting_structure": "a calculated one from the Alexandria database"}, "ground_state": {"method": "r²SCAN", "program": "our DFT code", "energy_above_hull_meV_per_atom": 88, "magnetic_order": "antiferromagnetic"}, "notes_on_the_results": {"notes": ["The remaining notes are on the crystal's structure and ground state.", "In its magnetic order, a distortion strains the crystal by up to 0.9% and shifts atoms by up to 0.04 Å, which is averaged out in the structure that is given."]}, "run_times": {"this_property": ["Our DFT code, r²SCAN single point with Bader charges (14 atoms, 360 k-points, spin-polarised): 87 s on 16 vCPUs (AMD EPYC)."]}}